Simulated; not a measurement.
{"formula": "AuCd", "space_group": "Pmma", "property": "orbital make-up of the electronic states", "method": {"name": "r²SCAN, with Löwdin's projections of the states", "program": "our DFT code", "known_error": "In our tests on 61 crystals, our DFT code and VASP agreed within 0.05 eV on a centre and 1 point on a share nine times in ten, but another choice of orbitals often changes a share by 10 to 60% of itself, and typically moves a centre by 0.1 eV, or by 0.3 for an early metal's d and 0.7 for a metal's p."}, "notes": ["Our DFT code projects the states on free atoms' orbitals, made orthogonal by Löwdin's method, and our own script averages over energy, so counts and shares are approximate.", "A shell's centre is the mean energy of the middle 80% of its filled states, over all its element's atoms, and its marks are the means around their 10% and 90% points. Its count includes its share of the bonds, so a formally empty shell has one too.", "In our tests against measurement (in arXiv:1505.05245 and arXiv:2007.11150), r²SCAN put the d states of Zn and Cd 1.6 to 3.2 eV too high.", "Energies are from the Fermi level, and states are counted down to −12 eV, or −17 for Cd 4d. A shell may have gaps between its marks, so its centre is a mean and needn't be a level. Weight in a distant band can pull a mark far out, and the centre too.", "Densities of states are of both spins, and are converged to about 5%, except beside narrow peaks and in dips. Those at the Fermi level are averaged over about 0.1 eV, so beside a steep edge they take in its tail.", "These states are calculated without spin–orbit coupling, which would split Au 5d."], "caution": "Some of these results are doubtful; see the notes after them.", "values": {"filled_shells": {"Au 5d": {"electrons_per_atom": 9.8, "centre_eV": -4.69, "lower_mark_eV": -6.0, "upper_mark_eV": -3.6}, "Cd 4d": {"electrons_per_atom": 10.0, "centre_eV": -9.42, "lower_mark_eV": -9.8, "upper_mark_eV": -8.7}}, "states_at_the_fermi_level_per_eV_per_atom": 0.25, "mean_states_per_eV_per_atom_in_ranges_from_the_fermi_level": {"−1.5 to 0 eV": 0.28, "−0.3 to 0 eV": 0.27, "0 to 0.3 eV": 0.25, "0 to 1.5 eV": 0.25}, "shares_at_the_fermi_level_percent": {"Au 5d": 10, "Cd 4d": 1, "the rest": 89}, "states_at_the_fermi_level_per_eV_per_atom_of_its_element": {"Au 5d": 0.049, "Cd 4d": 0.005}}, "structure": {"cell": {"a": 4.764, "b": 3.232, "c": 4.888}, "sites": [["Au", "2e", 0.25, 0, 0.1994], ["Cd", "2f", 0.25, 0.5, 0.7048]], "relaxed_in": "r²SCAN", "starting_structure": "a measured one from the Crystallography Open Database"}, "ground_state": {"method": "r²SCAN", "program": "our DFT code", "energy_above_hull_meV_per_atom": 0, "magnetic_order": "none"}, "notes_on_the_results": {"notes": ["Within 1.5 eV of the Fermi level the density of states, per eV and atom and averaged over about 0.1 eV, is highest (0.29) at −1.00 eV. Within 1.5 eV of the Fermi level it is lowest (0.24) at +0.55 eV.", "The rest of the states lies in shells that aren't named, such as most elements' outer s, or in no orbital, as between the atoms. At the Fermi level it is so large that the named shells are a poor description. Most metals' empty p shells aren't projected on, so their neighbours' counts and shares take in part of that weight."]}, "run_times": {"this_property": ["Our DFT code, r²SCAN single point with density of states (4 atoms, 616 k-points, 3,920-point k-mesh for the density of states): 32 s on 4 vCPUs (AMD EPYC)."]}}